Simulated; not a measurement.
{"formula": "Ca2NiO4", "space_group": "I4/mmm", "property": "surface energy and work function", "of": {"face": "(1 0 3)", "termination": "half a plane of O, with Ca at 1.16 Å beneath it as cut"}, "method": {"name": "r²SCAN on a slab", "program": "dft"}, "notes": ["The cut leaves half of one plane on each side, and a face that ends in a whole plane can have very different values.", "The cut breaks 27.1 Ca–O (2.48 to 2.61 Å) and 10.2 Ni–O (1.84 to 1.89 Å) bonds per nm², for the two new faces together.", "The slab is bare and stoichiometric. A learned potential (PET-OMat) chose its cut and starting positions, from which r²SCAN relaxed it.", "The remaining notes are on the crystal's structure and ground state.", "Without a U, r²SCAN can turn an insulating oxide or halide with moments into a metal.", "r²SCAN can give a metal moments that are too large, or that the real one lacks, and can choose the wrong order."], "caution": "Some of these results are doubtful; see the notes after them.", "structure": {"cell": {"a": 3.68, "c": 11.655}, "sites": [["Ca", "4e", 0, 0, 0.3579], ["Ni", "2a", 0, 0, 0], ["O", "4c", 0, 0.5, 0], ["O", "4e", 0, 0, 0.162]], "relaxed_in": "r²SCAN", "starting_structure": "a calculated one from the Open Quantum Materials Database", "slab": {"atoms": 56, "thickness_A": 10.7, "surface_cell": {"a": 3.68, "b": 16.05, "gamma": 90.0}}}, "values": {"surface_energy_J_per_m2": null, "work_function_eV": null}, "ground_state": {"method": "r²SCAN", "program": "dft", "energy_above_hull_meV_per_atom": 65, "magnetic_order": "ferromagnetic", "kind_of_order_is_decided_in_this_method": false}, "notes_on_the_results": {"notes": ["The slab, or the cell that it's set against, may not have kept the crystal's state of spins and orbitals. So its figures are unreliable, and none is given as a value.", "In r²SCAN+U (U = 2.4 eV on Ni) the crystal is a metal. Here it's relaxed and cut without the U, which our slabs keep only for closed shells, or for magnets with a clear gap. The slab's d or f electrons may still have settled in other orbitals than the crystal's, which isn't checked directly.", "The remaining notes are on the crystal's structure and ground state.", "Another structure of this formula, one built by analogy with a form of Ca₂MnO₄, in space group I4_1/acd, lies 32 meV per atom below the crystal.", "The magnetic order is undecided, since the lowest states are too close to rank with confidence."], "on_the_method": {"known_error": "None applies, since it gives no value."}}, "run_times": {"this_property": ["The learned potential PET-OMat, first guess at the structure, which DFT may not use (7 atoms): 14 s on 4 vCPUs (AMD EPYC).", "The learned potential PET-OMat, screening and relaxations of candidate slabs, 3 runs (at most 96 atoms): from 59 s (1 face) to 5.8 min (13 faces) on 16 vCPUs (AMD EPYC), summing to 8.4 min.", "r²SCAN relaxation in a fixed cell, 4 runs (spin-polarised, cell with vacuum): from 23 s (14 atoms, 100 k-points, 6 steps) to 4.9 min (56 atoms, 30 k-points, 13 steps) on 16 vCPUs (AMD EPYC), summing to 8.8 min.", "r²SCAN single point, 8 runs (spin-polarised): from 20 s (14 atoms, 225 k-points, cell with vacuum) to 3.4 min (56 atoms, 60 k-points, cell with vacuum) on 16 vCPUs (AMD EPYC), summing to 12 min.", "Together these used 7.8 vCPU-hours.", "These runs were for 4 cuts of its faces together."]}}